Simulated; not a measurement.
{"formula": "Pr5Si2O8(SeO3)3F", "space_group": "P-1", "property": "point defect", "of": {"defect": "Si vacancy", "site": ["Si", "2i", 0.1183, 0.7229, 0.3832]}, "method": {"name": "HSE06 supercell at one k-point, with the atoms held where r²SCAN left them after a search in PBEsol, and corrected for its size", "program": "VASP 6.6.1, with our DFT code for the band gap and the permittivities, and pydefect 0.10.1 for the correction"}, "notes": ["At a charge of −2 or above, the vacancy's holes can bond the anions around it in many ways. So further starting structures brought those anions together, or moved one towards the empty site. The most promising new structures, if any, were also relaxed in r²SCAN, and count where it finds them clearly lower. A still lower one isn't ruled out. A real Pr ion may take a hole itself, and turn tetravalent, so a state or level that has holes on other atoms may not be real.", "Only the nearest neighbours are listed, so longer bonds may be left out.", "The remaining notes are on the crystal's structure and ground state.", "Pr is calculated as trivalent, with its 4f electrons held in the core, so their moment and levels are left out. Its PAW file is pslibrary's, regenerated with an added f projector that was set by agreement with VASP.", "Pr's filled 4f level can really lie above the anions' bands, and narrow the gap greatly.", "The gap in r²SCAN is usually too narrow, unless a real 4f level lies inside it."], "caution": "Some of these results are doubtful; see the notes after them.", "values": {"host_band_gap_eV": 5.58, "stable_charges": [3, 2, 0, -2, -4], "transition_levels": [{"charges": "+3/+2", "above_valence_band_eV": 1.55, "below_conduction_band_eV": 4.03}, {"charges": "+2/0", "above_valence_band_eV": 2.08, "below_conduction_band_eV": 3.5}, {"charges": "0/-2", "above_valence_band_eV": 2.24, "below_conduction_band_eV": 3.34}, {"charges": "-2/-4", "above_valence_band_eV": 3.03, "below_conduction_band_eV": 2.55}]}, "structure": {"cell": {"a": 7.059, "b": 9.865, "c": 12.927, "alpha": 70.55, "beta": 76.87, "gamma": 69.47}, "sites": [["Pr", "2i", 0.0951, 0.1365, 0.3961], ["Pr", "2i", 0.298, 0.9738, 0.7365], ["Pr", "2i", 0.2983, 0.4185, 0.6228], ["Pr", "2i", 0.3107, 0.9197, 0.1441], ["Pr", "2i", 0.3524, 0.4701, 0.2605], ["Si", "2i", 0.1183, 0.7229, 0.3832], ["Si", "2i", 0.4779, 0.7941, 0.5287], ["Se", "2i", 0.0836, 0.6273, 0.8386], ["Se", "2i", 0.0869, 0.226, 0.8924], ["Se", "2i", 0.464, 0.2932, 0.0264], ["O", "2i", 0.0214, 0.9053, 0.3448], ["O", "2i", 0.0227, 0.0852, 0.8733], ["O", "2i", 0.0296, 0.6277, 0.3326], ["O", "2i", 0.0896, 0.6615, 0.5178], ["O", "2i", 0.0944, 0.8019, 0.7617], ["O", "2i", 0.0961, 0.3772, 0.2289], ["O", "2i", 0.143, 0.1614, 0.0221], ["O", "2i", 0.2456, 0.905, 0.526], ["O", "2i", 0.293, 0.5151, 0.78], ["O", "2i", 0.3224, 0.1947, 0.8112], ["O", "2i", 0.3542, 0.6904, 0.3185], ["O", "2i", 0.3626, 0.6732, 0.0881], ["O", "2i", 0.3778, 0.1703, 0.587], ["O", "2i", 0.4284, 0.1968, 0.3692], ["O", "2i", 0.4388, 0.692, 0.8711], ["O", "2i", 0.4537, 0.8987, 0.9499], ["O", "2i", 0.4916, 0.3879, 0.4418], ["F", "2i", 0.3468, 0.0482, 0.2565]], "relaxed_in": "r²SCAN", "starting_structure": "a calculated one from the Materials Project"}, "ground_state": {"method": "r²SCAN", "program": "our DFT code", "energy_above_hull_meV_per_atom": 0, "magnetic_order_without_4f_moments": "none"}, "notes_on_the_results": {"notes": ["Charges from +4 to −4 were calculated, in a supercell of 112 atoms whose images lie 9.9 Å apart. There, at one mean-value k-point, away from Γ, VASP relaxed 70 defect structures with PBEsol, and then, with r²SCAN, the best at each charge that the defect held. A relaxation stops, often at its first step in the second functional, once it is predicted to gain under 4 meV more in the first or 8 meV in the second, and that gain is counted. One that runs out of steps may have up to 50 meV left. The size correction (after Kumagai and Oba) uses a static permittivity of 10.9 to 17.3 by axis. Of two sites it is on the one that is lowest at a charge of −4, by 0.38 eV in PBEsol. Its other charges were started only there, and on another site its levels may differ.", "VASP then ran HSE06 on nine of the defect's structures and on the perfect cell, with the atoms held. Those are the states that were stable in r²SCAN or might become so, and the hybrid hasn't tested any other charge. The valence-band top is the perfect cell's highest level, moved by r²SCAN's step from its k-point to the true top, and the gap of 5.6 eV is HSE06's by our DFT code. The 4f electrons of Pr are held in the core, so any band edge, level or trapping that they would bring is left out.", "As the Fermi level rises through the gap, the defect's charge goes from +3 to +2, then 0, then −2, then −4. (+3/+2) lies 1.55 eV above the valence-band top and 4.03 eV below the conduction-band bottom. (+2/0) lies 2.08 eV above the valence-band top and 3.50 eV below the conduction-band bottom. It takes more than one electron at once (negative U), and there the charge +1 lies 0.71 eV higher. (0/−2) lies 2.24 eV above the valence-band top and 3.34 eV below the conduction-band bottom. It takes more than one electron at once (negative U), and there the charge −1 lies 0.38 eV higher. (−2/−4) lies 3.03 eV above the valence-band top and 2.55 eV below the conduction-band bottom. It takes more than one electron at once (negative U), and there the charge −3 lies 0.49 eV higher.", "Counting from the valence-band top, the study from r²SCAN's energies, in the same gap, has (+3/+2) at 1.40 eV; (+2/0) at 1.98 eV; (0/−2) at 2.24 eV; (−2/−4) at 2.97 eV.", "At a charge of −4, one O atom nearby moves 1.3 Å away from the site, and then has 3 Pr at 2.19 to 2.46 Å and 1 O at 2.66 Å, while one other O atom moves 0.8 Å away from the site. At a charge of −2, one O atom nearby moves 1.4 Å, and then has 1 Se at 1.62 Å, while 5 other O atoms move 0.7 to 1.2 Å away from the site. At a charge of 0, one O atom nearby moves 1.7 Å, into the empty site, and then has 2 O at 1.46 Å, while one other O atom moves 1.3 Å away from the site. At a charge of +2, one O atom nearby moves 2.1 Å, into the empty site, and then has 2 O at 1.40 to 1.54 Å, while one other O atom moves 1.6 Å away from the site. At a charge of +3, with one unpaired electron and 81% of the atoms' spin on two O, one O atom nearby moves 1.4 Å, into the empty site, and then has 2 O at 1.34 to 1.37 Å, while 2 other O atoms move 1.0 to 1.1 Å.", "At a charge of +3, HSE06 leaves a force of 1.1 eV/Å, net of any in the perfect cell, on an atom, so that state might gain up to some tenths of an eV by relaxing.", "HSE06 often makes so wide a gap too narrow, by a few tenths of an eV or, in the widest, by over 2 eV, so levels may lie further from one edge or both than is given, and one just inside the true gap may be missed."], "on_the_method": {"known_error": "This sort of defect wasn't checked systematically, but donors' levels deeper than 0.1 eV were 0.3 eV from measured ones on average, and anion vacancies' 0.5 eV."}}, "run_times": {"this_property": ["Our DFT code, r²SCAN single point (56 atoms, 18 k-points): 17 s on 16 vCPUs (AMD EPYC).", "Our DFT code, HSE06 single point with band energies (56 atoms, 8 k-points, bands at 5 k-points): 8.6 min on 32 vCPUs (AMD EPYC).", "Our DFT code, r²SCAN single point with band energies (56 atoms, 24 k-points, bands at 4 k-points): 16 s on 16 vCPUs (AMD EPYC).", "Our DFT code, r²SCAN DFPT Γ-point phonons, permittivity and Born charges with their ground state (56 atoms, 18 k-points, 32-point k-mesh for the field's response in a reduced basis): 3.9 h on 16 vCPUs (AMD EPYC).", "pydefect, finite-size charge corrections, 83 runs: 2 to 12 s each on 4 vCPUs (AMD EPYC), summing to 3.9 min.", "Its runs, timed or not, include those on the perfect crystal, and the semilocal search for the defect's structures."]}}